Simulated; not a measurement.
{"formula": "AgScO2", "space_group": "R-3m", "property": "point defect", "of": {"defect": "interstitial H"}, "method": {"name": "HSE06 supercell at one k-point, with the atoms held where r²SCAN left them after a search in PBEsol, and corrected for its size", "program": "VASP 6.6.1, with our DFT code for the band gap and the permittivities, and pydefect 0.10.1 for the correction", "known_error": "Hydrogen's levels were 0.09 eV from measured ones on average in eight semiconductors, though in wide gaps it came out deep where a shallow state is also seen."}, "notes": ["Charges from +1 to −1 were calculated, in a supercell of 64 atoms whose images lie 9.7 Å apart. There, at one mean-value k-point, away from Γ, VASP relaxed eleven defect structures with PBEsol, and then, with r²SCAN, the best at each charge that the defect held. A relaxation stops, often at its first step in the second functional, once it is predicted to gain under 4 meV more in the first or 8 meV in the second, and that gain is counted. One that runs out of steps may have up to 50 meV left. The size correction (after Kumagai and Oba) uses a static permittivity of 8.4 to 14.1 by axis.", "Only its likeliest places were calculated, so a lower one may have been missed. Only the nearest neighbours are listed, so longer bonds may be left out.", "The remaining notes are on the crystal's structure and ground state.", "r²SCAN puts Cu's and Ag's filled d levels too high, so such a compound's gap is typically 0.8 to 1.5 eV too narrow, and can close."], "caution": "Some of these results are doubtful; see the notes after them.", "structure": {"cell": {"a": 3.204, "c": 18.604}, "sites": [["Ag", "3a", 0, 0, 0], ["Sc", "3b", 0, 0, 0.5], ["O", "6c", 0, 0, 0.1116]], "relaxed_in": "r²SCAN", "starting_structure": "a calculated one from the Materials Project"}, "values": {"host_band_gap_eV": 3.51, "stable_charges": [1, -1], "transition_levels": [{"charges": "+1/-1", "above_valence_band_eV": 2.56, "below_conduction_band_eV": 0.96}]}, "ground_state": {"method": "r²SCAN", "program": "our DFT code", "energy_above_hull_meV_per_atom": 0, "magnetic_order": "none"}, "notes_on_the_results": {"notes": ["VASP then ran HSE06 on three of the defect's structures and on the perfect cell, with the atoms held. Those are the states that were stable in r²SCAN or might become so, and the hybrid hasn't tested any other charge. The valence-band top is the perfect cell's highest level, moved by r²SCAN's step from its k-point to the true top, and the gap of 3.5 eV is HSE06's by our DFT code.", "As the Fermi level rises through the gap, the defect's charge goes from +1 to −1. (+1/−1) lies 2.56 eV above the valence-band top and 0.96 eV below the conduction-band bottom. It takes more than one electron at once (negative U), and there the charge 0 lies 0.37 eV higher.", "Counting from the valence-band top, the study from r²SCAN's energies, in the same gap, has (+1/−1) at 2.44 eV.", "At a charge of +1, it has 1 O at 0.98 Å. At a charge of −1, it has 3 Ag at 1.87 Å.", "HSE06 often makes so wide a gap too narrow, by a few tenths of an eV or, in the widest, by over 2 eV, so levels may lie further from one edge or both than is given, and one just inside the true gap may be missed."]}, "run_times": {"this_property": ["Our DFT code, r²SCAN single point (4 atoms, 196 k-points): 5 s on 4 vCPUs (AMD EPYC).", "Our DFT code, HSE06 single point with band energies, 2 runs (4 atoms, 196 k-points): 13 s (bands at 1 k-point) and 21 s (bands at 2 k-points) on 16 vCPUs (AMD EPYC).", "Our DFT code, r²SCAN single point with band energies (4 atoms, 432 k-points, bands at 4 k-points): 6 s on 4 vCPUs (AMD EPYC).", "Our DFT code, r²SCAN DFPT Γ-point phonons, permittivity and Born charges with their ground state (4 atoms, 196 k-points, further k-points of its own for the field's response): 20 s on 4 vCPUs (AMD EPYC).", "pydefect, finite-size charge corrections, 13 runs: 2 to 3 s each on 4 vCPUs (AMD EPYC), summing to 38 s.", "Its runs, timed or not, include those on the perfect crystal, and the semilocal search for the defect's structures."]}}